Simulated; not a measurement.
{"formula": "Sr4PdAg2", "space_group": "C2/m", "property": "relaxed structure and formation energy", "method": {"name": "r²SCAN", "program": "dft", "known_error": "On alloys and other crystals with few anions or none in our tests, it missed measured formation enthalpies by 0.05 eV per atom and volumes by 1.5% on average. Its competing phases and elements may have used any of our builds. Put on one zero, their energies agreed within 0.13 meV per atom in nine of ten, but about one magnetic run in fifty ended in another state."}, "notes": ["A learned potential took the relaxation's first steps, and DFT finished it. No distortion of lower symmetry was looked for, except any that an order of spins or orbitals brings, so the crystal may be unstable against one.", "The hull is built from a list of measured and predicted phases of these elements, in the same method. Most of those were relaxed by a learned potential and then loosely by DFT, which in a few left the potential's cell as it was.", "In our tests the cohesive energies of 22 transition metals missed by 0.4 eV per atom on average, and a compound carries its elements' errors in proportion.", "The states at the Fermi level are averaged over about 0.1 eV.", "A label such as Sr1 counts that element's sites, in the structure's order.", "The formation energy is relative to fcc Sr (ferromagnetic in r²SCAN, unlike the real metal; the moments lower that metal by about 8 meV per Sr atom), fcc Pd (ferromagnetic in r²SCAN, unlike the real metal; the moments lower that metal by about 10 meV per Pd atom) and fcc Ag.", "Our list of phases has no other structure of this formula, so none was compared."], "structure": {"cell": {"a": 16.205, "b": 4.64, "c": 6.674, "beta": 103.23}, "sites": [["Sr", "4i", 0.1536, 0, 0.8145], ["Sr", "4i", 0.4169, 0, 0.7297], ["Pd", "2a", 0, 0, 0], ["Ag", "4i", 0.2361, 0, 0.3704]], "relaxed_in": "r²SCAN", "before_relaxation": {"source": "a calculated one from the Alexandria database", "space_group": "C2/m", "cell": {"a": 16.292, "b": 4.677, "c": 6.665, "beta": 103.04}, "sites": [["Sr", "4i", 0.1544, 0, 0.8172], ["Sr", "4i", 0.418, 0, 0.7265], ["Pd", "2a", 0, 0, 0], ["Ag", "4i", 0.235, 0, 0.3658]]}}, "values": {"formation_energy_eV_per_atom": -0.328, "energy_above_hull_meV_per_atom": 36, "cohesive_energy_eV_per_atom": 2.76, "band_gap_eV": 0.0, "states_at_fermi_level_per_eV_per_atom": 0.42, "unenhanced_sommerfeld_coefficient_mJ_per_K2_per_mol_of_atoms": 1.0, "density_g_per_cm3": 4.57, "volume_Å3_per_atom": 34.9, "magnetic_order": "none", "dimensions_of_bonding": 3, "is_polar": false, "nearest_neighbours_Å": {"Ag–Ag": 2.87, "Sr–Pd": 3.02}, "neighbours": {"Sr1": "1 Pd at 3.02 Å and 4 Ag (2 at 3.33, 1 at 3.52 and 1 at 3.64 Å)", "Sr2": "2 Pd at 3.06 Å and 3 Ag (1 at 3.33 and 2 at 3.35 Å)", "Pd": "6 Sr (2 at 3.02 and 4 at 3.06 Å) [octahedron, angles 81 to 99°]", "Ag": "2 Ag at 2.87 Å (108° apart) and 7 Sr at 3.33 to 3.64 Å"}, "shortest_distances_of_other_pairs_Å": {"Sr–Sr": 3.98}, "lowest_mixture_of_other_formulas": [{"formula": "SrAg", "space_group": "Pnma", "share_of_atoms": 0.571, "formation_energy_eV_per_atom": -0.29, "structure_is_from": "the Materials Project"}, {"formula": "Sr7Pd3", "space_group": "Pnma", "share_of_atoms": 0.286, "formation_energy_eV_per_atom": -0.425, "structure_is_by_analogy": true}, {"formula": "Sr3Pd2", "space_group": "R-3", "share_of_atoms": 0.143, "formation_energy_eV_per_atom": -0.538, "structure_is_by_analogy": true}], "energy_above_that_mixture_meV_per_atom": 36}, "notes_on_the_results": {"notes": ["No lower state came from starting with parallel spins."]}, "run_times": {"relaxation_and_ground_state": ["The learned potential PET-MAD, first guess at the structure, which DFT may not use (7 atoms): 12 s on 4 vCPUs (AMD EPYC).", "r²SCAN single point, 4 runs (7 atoms): from 12 s (144 k-points, light settings) to 30 s (48 k-points, spin-polarised) on 4 vCPUs (AMD EPYC), summing to 90 s.", "r²SCAN single point (7 atoms, 405 k-points): 11 s on 16 vCPUs (AMD EPYC).", "r²SCAN relaxation (7 atoms, 196 k-points, 5 steps): 13 s on 16 vCPUs (AMD EPYC).", "r²SCAN single point with band energies (7 atoms, 200 k-points, bands at 278 k-points): 13 s on 16 vCPUs (AMD EPYC).", "Together these used 17 vCPU-minutes."]}}